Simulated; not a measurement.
{"formula": "Rb2SnBr6", "space_group": "Fm-3m", "property": "relaxed structure and ground state", "method": {"name": "vdW-DF2", "program": "VASP 6.6.1", "in_general": "The crystal is relaxed with density functional theory in VASP, a plane-wave PAW code, using vdW-DF2, a nonlocal van der Waals functional, with spin. DFT starts from a learned potential's guess (PET-MAD or PET-OMat) where that lies near the starting structure, and from the starting structure too where the guess goes far. A few collinear magnetic orders are tried wherever a moment survives, and the relaxation keeps the starting symmetry unless such an order lowers it. All this is at 0 K, for perfectly ordered crystals, without zero-point energy, spin–orbit coupling or a Hubbard U. VASP gives the energies, forces and stresses, and our own optimiser moves the atoms and the cell, with the stress corrected for the finite cutoff."}, "structure": {"cell": {"a": 10.957}, "sites": [["Rb", "8c", 0.25, 0.25, 0.25], ["Sn", "4a", 0, 0, 0], ["Br", "24e", 0.2482, 0, 0]], "relaxed_in": "vdW-DF2", "starting_structure": "a calculated one from the Materials Project", "before_relaxation": {"space_group": "Fm-3m", "cell": {"a": 10.782}, "sites": [["Rb", "8c", 0.25, 0.25, 0.25], ["Sn", "4a", 0, 0, 0], ["Br", "24e", 0.2432, 0, 0]]}}, "values": {"volume_Å3_per_atom": 36.54, "density_g_per_cm3": 3.88, "formation_energy_eV_per_atom": -1.241, "band_gap_eV": 0.61, "least_direct_gap_eV": 0.61, "magnetic_order": "none"}, "notes_on_the_results": {"notes": ["Relaxed Rb₂SnBr₆: space group Fm-3m, 9 atoms in the primitive cell, 36.54 Å³ per atom, 3.88 g/cm³", "Neighbours: Rb has 12 Br at 3.87 Å [RbBr₁₂ cuboctahedron]. Sn has 6 Br at 2.72 Å [SnBr₆ octahedron]. Br has 1 Sn at 2.72 Å and 4 Rb at 3.87 Å.", "Formation energy: −1.241 eV per atom, from bcc Rb (space group Im-3m), grey Sn (space group Fd-3m) and solid Br₂ (space group Cmce).", "Magnetism: no moments survive from a start with parallel spins.", "Band gap (vdW-DF2): 0.61 eV, direct, at Γ."]}, "run_times": {"this_calculation": ["VASP, vdW-DF2 single point (9 atoms, 16 k-points, spin-polarised, light settings): 41 s on 16 vCPUs (Intel Xeon).", "The learned potential PET-OMat, finite-difference Hessian to precondition DFT's relaxation, 2 runs (9 atoms): 7 to 9 s each on 4 vCPUs (AMD EPYC).", "VASP, vdW-DF2 relaxation, 2 runs (9 atoms): 2.0 min (4×4×4 k-mesh, 3 steps) and 2.4 min (3×3×3 k-mesh, 4 steps) on 16 vCPUs.", "VASP, vdW-DF2 single point with band energies (9 atoms, 4×4×4 k-mesh, bands at 34 k-points): 93 s on 16 vCPUs (AMD EPYC).", "Together these used 1.8 vCPU-hours."]}}